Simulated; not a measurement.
{"formula": "MgZn3Ga2", "space_group": "Immm", "property": "surface energy and work function", "of": {"face": "(1 2 1)", "termination": "Zn, with Zn at 0.20 Å and 2 Ga at 0.35 Å beneath it as cut"}, "method": {"name": "r²SCAN on a slab", "program": "dft", "known_error": "In our r²SCAN tests, work functions were 0.2 eV too low on average and up to 0.7 (37 faces of 16 crystals), and five elements' mean surface energies within 21% of measurement; compounds' are untested."}, "notes": ["The surface stress is rough: in our test on one face of a metal, it went from 0.8 to 1.9 N/m with the mesh and the thickness.", "The slab is bare and stoichiometric. A learned potential (PET-OMat) chose its cut and starting positions, from which r²SCAN relaxed it. A reconstruction may have been missed, and no other thickness was tried."], "values": {"surface_energy_J_per_m2": 0.66, "work_function_eV": 4.27, "tensile_surface_stress_averaged_over_directions_N_per_m": 1.5, "outer_atoms_move_out_from_slab_middle_A": {"Zn": -0.7}}, "structure": {"cell": {"a": 4.077, "b": 7.953, "c": 12.464}, "sites": [["Mg", "4i", 0, 0, 0.1323], ["Zn", "4g", 0, 0.3427, 0], ["Zn", "8l", 0, 0.2208, 0.3158], ["Ga", "4h", 0, 0.3431, 0.5], ["Ga", "4j", 0.5, 0, 0.3111]], "relaxed_in": "r²SCAN", "starting_structure": "a calculated one from the Alexandria database", "slab": {"atoms": 48, "thickness_A": 11.1, "surface_cell": {"a": 7.67, "b": 9.59, "gamma": 81.7}}}, "ground_state": {"method": "r²SCAN", "program": "dft", "energy_above_hull_meV_per_atom": 36, "magnetic_order": "none"}, "notes_on_the_results": {"notes": ["The cut breaks 13.7 Mg–Zn (2.88 to 3.19 Å), 11.0 Zn–Ga (2.52 to 2.73 Å), 8.2 Mg–Ga (2.90 to 3.02 Å), 8.2 Zn–Zn (2.66 to 3.11 Å) and 1.4 Ga–Ga (2.50 Å) bonds per nm², for the two new faces together."]}, "run_times": {"this_property": ["The learned potential PET-OMat, first guess at the structure, which DFT may not use (12 atoms): 11 s on 4 vCPUs (Intel Xeon).", "The learned potential PET-OMat, screening and relaxations of candidate slabs, 3 runs (at most 112 atoms): from 33 s (1 face) to 7.0 min (13 faces) on 16 vCPUs (AMD EPYC), summing to 8.4 min.", "r²SCAN relaxation in a fixed cell, 3 runs (cell with vacuum): from 55 s (24 atoms, 45 k-points, 6 steps) to 3.4 min (48 atoms, 20 k-points, 7 steps) on 16 vCPUs (Intel Xeon), summing to 6.0 min.", "r²SCAN single point, 5 runs: from 36 s (12 atoms, 1,120 k-points) to 78 s (72 atoms, 35 k-points, cell with vacuum) on 16 vCPUs, summing to 4.9 min.", "r²SCAN single point (12 atoms, 1,152 k-points): 92 s on 4 vCPUs (AMD EPYC 9R45).", "Together these used 5.3 vCPU-hours.", "These runs were for 3 cuts of its faces together."]}}